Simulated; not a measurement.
{"formula": "NiRh9Ir2", "space_group": "P4/mmm", "property": "magnetocrystalline anisotropy and orbital moments", "method": {"name": "r²SCAN with spin–orbit coupling, in the projected form, by second variation, summed by tetrahedra", "program": "dft", "known_error": "On 20 ferromagnetic metals in our tests, given their measured structures and orders, it had the measured easy direction for 16 and the anisotropy constant within a factor of two for 10, but another order can reverse its sign. r²SCAN has no unique form for spins that can tilt. On 60 random magnets with small cells, in the DFT code but with smearing, older PAW data and coarser k-meshes, the spin–orbit part in its multicollinear form, which we trust less, differed from the projected form's by a median of 21%, and had the other sign for 6. In the projected form, second variation came within 10% of self-consistent runs for 56 of the 58 of those that had both."}, "notes": ["With so heavy an element, second variation can be a third off a self-consistent result.", "The anisotropy is for 0 K, and includes the dipolar energy. We haven't tested the orbital moments against measurements.", "An element's sites are numbered as they come in the structure.", "The remaining notes are on the crystal's structure and ground state.", "r²SCAN can give a metal moments that are too large, or that the real one lacks, and can choose the wrong order."], "caution": "The crystal's structure or ground state is in some doubt; see the notes after the results.", "structure": {"cell": {"a": 3.791, "c": 11.348}, "sites": [["Ni", "1a", 0, 0, 0], ["Rh", "1c", 0.5, 0.5, 0], ["Rh", "2e", 0, 0.5, 0.5], ["Rh", "2h", 0.5, 0.5, 0.3332], ["Rh", "4i", 0, 0.5, 0.1638], ["Ir", "2g", 0, 0, 0.3291]], "relaxed_in": "r²SCAN", "starting_structure": "a calculated one from the Alexandria database"}, "values": {"anisotropy_constant_MJ_per_m3": -0.17, "anisotropy_energy_meV_per_magnetic_atom": -0.17, "easy_plane_at_right_angles_to": "c", "direction_is_clear_of_the_k_point_error": true, "orbital_moments_μB": {"spins along c": {"Ni": 0.046, "Rh1": 0.037, "Rh3": 0.004, "Rh4": 0.018, "Ir": 0.017}, "spins along a": {"Ni": 0.047, "Rh1": 0.026, "Rh3": 0.007, "Rh4": 0.017, "Ir": 0.026}}}, "ground_state": {"method": "r²SCAN", "program": "dft", "energy_above_hull_meV_per_atom": 19, "magnetic_order": "antiferromagnetic", "kind_of_order_is_decided_in_this_method": false}, "notes_on_the_results": {"notes": ["In the calculated order, spins are parallel out to 10.72 Å, and opposed in all of the Ni–Ni pairs at 11.35 Å and in none at 11.37 Å. The real crystal's pattern can be another.", "Spin–orbit coupling is added to the collinear state by second variation. In r²SCAN the spin moments within atomic spheres are Ni ±0.90, Rh1 ±0.40, Rh3 ±0.09, Rh4 ±0.21 μB. The magnetic atoms are taken to be those of Ni.", "The spins lie in the plane at right angles to c. Along c they cost 0.172 meV per magnetic atom more, so K = −0.169 MJ/m³, to within about 0.061 from the k-points and how they are summed.", "In meV per magnetic atom, the energy along a less that along c is made of −0.208 from spin–orbit coupling in second variation with smearing, +0.056 from removing the smearing and −0.020 from the dipolar fields between the atoms (without a sample's shape). Half the change in each element's spin–orbit energy is Ni −0.085, Rh +0.213, Ir −0.459. That splits what two elements cause together equally between them, and would add up to the first part if second order were exact. Here the shares add up to −0.332, which is far from it, so they are at best a rough guide to which element causes the anisotropy.", "Orbital moments are means over a site's atoms, projected on orthogonalised (Löwdin) atomic orbitals, in second variation, and positive where parallel to the atom's spin.", "The dipolar part is summed over the spin density of the run without spin–orbit coupling. It leaves out each atom's field on itself, taking an atom to be all the points that lie nearest to it.", "In its projected form, r²SCAN sees the spin density only along the direction that is being tested, so a tilt of the spins away from that direction has no exchange field.", "By the DFT code's own check, second variation's spin–orbit part may be off even in sign, through terms of higher order in the coupling or too coarse a k-mesh.", "The finest k-mesh has 4,374 points. The directions' energies are summed on it by tetrahedra, which have no smearing but converge more slowly with the k-mesh. The density, the spin and orbital moments and the elements' shares have a Gaussian smearing of 0.1 eV. The PAW data and the cutoff, of 627 eV, are the defaults of the DFT code.", "The remaining notes are on the crystal's structure and ground state.", "The magnetic order is undecided, since the lowest states are too close to rank with confidence."]}, "run_times": {"this_property": ["r²SCAN single point (24 atoms, 162 k-points, spin-polarised): 32 s on 16 vCPUs (Intel Xeon).", "NumPy and SciPy, dipolar sum over the spin density: 8 s on 16 vCPUs (Intel Xeon).", "r²SCAN single point with force-theorem magnetic anisotropy, continued from the converged state, 3 runs (24 atoms, 162 k-points, spin-polarised): from 2.0 min to 14 min (4,374-point k-mesh for the non-self-consistent bands) on 16 vCPUs (Intel Xeon), summing to 23 min.", "Together these used 6.2 vCPU-hours."]}}